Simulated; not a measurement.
{"formula": "HfO2", "space_group": "Pca2_1", "property": "shifts of the vibrations at Γ with pressure", "method": {"name": "harmonic modes at Γ, from force constants by perturbation theory in r²SCAN, in cells with 2% less and more volume, with the shape and atoms relaxed", "program": "The DFT code, with our own scripts for the modes and their slopes", "known_error": "In our tests on 14 insulators without moments, half of 62 measured slopes, all under 10 cm⁻¹ per GPa, were met within 0.4, and nine in ten within 1.1."}, "notes": ["A Grüneisen parameter is −d ln ν/d ln V, and a slope is that times the frequency over the bulk modulus, both at zero pressure and 0 K.", "In our tests, two codes' Grüneisen parameters differed by up to 0.15 for lines above 170 cm⁻¹, and mostly by up to 0.4 for those from 90 to 150, and none under 90 was compared. For a line near 90 cm⁻¹ that pressure softens fast, they were −5.9 and −4.4.", "Polar modes are taken at their transverse frequencies.", "The values leave out spin–orbit coupling.", "The remaining notes are on the crystal's structure and ground state.", "The gap in r²SCAN is typically 20 to 30% too narrow, by our tests."], "values": {"highest_mode_slope_cm-1_per_GPa": 3.2, "highest_mode_gruneisen_parameter": 0.96, "least_gruneisen_parameter_of_modes_from_50_cm-1": 0.81, "modes": [{"frequency_cm-1": 122, "symmetry": "A1", "allowed_in": "Raman and infrared", "gruneisen_parameter": 2.3, "slope_cm-1_per_GPa": 1.2, "kinetic_energy_and_motion": "Hf 73%, O 27%"}, {"frequency_cm-1": 160, "symmetry": "A1", "allowed_in": "Raman and infrared", "gruneisen_parameter": 1.5, "slope_cm-1_per_GPa": 1.1, "kinetic_energy_and_motion": "O 61%, Hf 39%"}, {"frequency_cm-1": 258, "symmetry": "A1", "allowed_in": "Raman and infrared", "gruneisen_parameter": 1.11, "slope_cm-1_per_GPa": 1.3, "kinetic_energy_and_motion": "Hf 76%, O 24%"}, {"frequency_cm-1": 315, "symmetry": "A1", "allowed_in": "Raman and infrared", "gruneisen_parameter": 3.27, "slope_cm-1_per_GPa": 4.6, "kinetic_energy_and_motion": "O 89%; stretches Hf–O"}, {"frequency_cm-1": 333, "symmetry": "A1", "allowed_in": "Raman and infrared", "gruneisen_parameter": 1.73, "slope_cm-1_per_GPa": 2.6, "kinetic_energy_and_motion": "O 87%; stretches Hf–O"}, {"frequency_cm-1": 380, "symmetry": "A1", "allowed_in": "Raman and infrared", "gruneisen_parameter": 2.02, "slope_cm-1_per_GPa": 3.5, "kinetic_energy_and_motion": "O 100%; stretches Hf–O"}, {"frequency_cm-1": 410, "symmetry": "A2", "allowed_in": "Raman", "gruneisen_parameter": 0.81, "slope_cm-1_per_GPa": 1.5, "kinetic_energy_and_motion": "O 99%"}, {"frequency_cm-1": 462, "symmetry": "A1", "allowed_in": "Raman and infrared", "gruneisen_parameter": 1.41, "slope_cm-1_per_GPa": 2.9, "kinetic_energy_and_motion": "O 97%; stretches Hf–O"}, {"frequency_cm-1": 599, "symmetry": "A1", "allowed_in": "Raman and infrared", "gruneisen_parameter": 1.52, "slope_cm-1_per_GPa": 4.1, "kinetic_energy_and_motion": "O 100%; stretches Hf–O"}, {"frequency_cm-1": 741, "symmetry": "B2", "allowed_in": "Raman and infrared", "gruneisen_parameter": 0.96, "slope_cm-1_per_GPa": 3.2, "kinetic_energy_and_motion": "O 100%; stretches Hf–O"}], "other_modes_as_cm-1_and_gruneisen_parameter": [[126, 2.2], [127, 2.6], [139, 2.4], [143, 1.4], [152, 1.4], [230, 3.58], [235, 2.13], [244, 1.57], [273, 0.97], [310, 1.01], [324, 2.37], [326, 2.34], [382, 2.18], [392, 0.96], [487, 0.92], [488, 1.47], [531, 0.91], [554, 1.44], [586, 1.27], [638, 1.07], [660, 1.36], [684, 1.37], [698, 1.08]], "bulk_modulus_GPa": 222, "percent_change_of_axes_for_1_percent_of_volume": {"a": 0.36, "b": 0.29, "c": 0.35}}, "measured": ["Measured on HfO2 (PbCl2 type, Pnma): bulk modulus 340 GPa."], "structure": {"cell": {"a": 5.247, "b": 5.03, "c": 5.059}, "sites": [["Hf", "4a", 0.0325, 0.233, 0], ["O", "4a", 0.133, 0.43, 0.3604], ["O", "4a", 0.2321, 0.9612, 0.7499]], "relaxed_in": "r²SCAN", "starting_structure": "a calculated one from the Materials Project"}, "ground_state": {"method": "r²SCAN", "program": "dft", "energy_above_hull_meV_per_atom": 20, "magnetic_order": "none"}, "notes_on_the_results": {"notes": ["A separate calculation of its harmonic spectrum, by frozen waves, found no imaginary mode at its own wavevectors.", "The remaining notes are on the crystal's structure and ground state.", "The crystal lies 20 meV per atom above another structure of this formula, a measured one (COD 1528988) in space group P2_1/c."]}, "run_times": {"this_property": ["r²SCAN relaxation in a fixed cell, 8 runs (12 atoms, 300 k-points): from 30 s (3 steps) to 89 s (6 steps) on 16 vCPUs, summing to 6.4 min.", "r²SCAN DFPT Γ-point phonons with their ground state, 3 runs (12 atoms, 96 k-points): 2.2 to 5.8 min each on 16 vCPUs (AMD EPYC), summing to 12 min.", "Together these used 5.0 vCPU-hours."]}}